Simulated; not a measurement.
{"formula": "CaCdI4", "space_group": "C2/m", "property": "spin–orbit splittings at the band edges", "method": {"name": "r²SCAN with spin–orbit coupling", "program": "dft", "known_error": "In our tests on 11 semiconductors with no atom heavier than tellurium, r²SCAN's split-off energies were typically 5% under the measured ones (in Carrier and Wei, arXiv:cond-mat/0403409), while its gaps are usually too narrow, and its spin splittings have had only one test against measurement (Sakano et al., arXiv:1205.3005)."}, "notes": ["The bands, and so the gap, were made self-consistent with spin–orbit coupling, with no atom moved.", "The crystal has an inversion, which with time reversal keeps every level twofold, so no band's spins are split.", "Coordinates of k are in the reciprocal axes of the conventional cell.", "The remaining notes are on the crystal's structure and ground state.", "The gap of a halide in r²SCAN+rVV10 is typically 25 to 35% too narrow, by our tests.", "With spin–orbit coupling a gap in r²SCAN+rVV10 is usually too narrow, so it needn't be nearer the real one than the gap without."], "caution": "Some of these results are doubtful; see the notes after them.", "values": {"r²SCAN_gap_without_the_coupling_eV": 2.79, "r²SCAN_gap_with_the_coupling_eV": 2.49, "valence_top_at": "Γ", "conduction_bottom_at": "near k = (1.01, 0.46, −0.49)", "valence_spin_splitting_meV": 0, "valence_spin_splitting_coefficient_α_eV_Å": 0, "conduction_spin_splitting_meV": 0, "conduction_spin_splitting_coefficient_α_eV_Å": 0}, "structure": {"cell": {"a": 15.834, "b": 4.347, "c": 7.547, "beta": 118.46}, "sites": [["Ca", "2a", 0, 0, 0], ["Cd", "2d", 0, 0.5, 0.5], ["I", "4i", 0.125, 0, 0.469], ["I", "4i", 0.3731, 0, 0.05]], "relaxed_in": "r²SCAN+rVV10", "starting_structure": "a calculated one from the Alexandria database"}, "ground_state": {"method": "r²SCAN+rVV10", "program": "dft", "energy_above_hull_meV_per_atom": 13, "magnetic_order": "none"}, "notes_on_the_results": {"notes": ["Without the coupling, the valence edge at Γ has three levels within 146 meV. With it, the second pair of levels there lies 102 meV lower than the first, and the third 350 meV lower. The closest fit to one threefold level has a split-off energy of 280 meV. That doesn't count as a value, since without the coupling another level lies only 142 meV beyond them, and may be among those pairs.", "Without the coupling, the conduction edge isn't a threefold level that lies clear of the other bands, so it gets no split-off energy."]}, "run_times": {"this_property": ["r²SCAN single point, 2 runs (6 atoms): 9 s (48 k-points) and 23 s (200 k-points) on 4 vCPUs (Intel Xeon).", "r²SCAN single point with band energies, 2 runs (6 atoms, 48 k-points): 10 s (bands at 13 k-points) and 27 s (bands at 91 k-points) on 4 vCPUs (Intel Xeon).", "r²SCAN+SOC single point with band energies (6 atoms, 48 k-points, with a search for the band edges over many further k-points): 17 s on 16 vCPUs (Intel Xeon).", "Together these used 9.1 vCPU-minutes."]}}